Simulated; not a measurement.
{"material": "amorphous Ge₂₀As₁₃Te₆₇", "family": "selector and phase-change alloys", "design": {"base": "Te", "second": "Ge", "second_percent": 20, "third": "As", "third_percent": 13, "fourth": null, "fourth_percent": 0}, "nominal_atomic_percent": {"As": 13.0, "Ge": 20.0, "Te": 67.0}, "method": "One cell of this glass, which learned potentials quenched from the melt and DFT then relaxed. One cell's values scatter about the glass's. The melts were cooled under a load, which was chosen to bring six trial glasses near their measured densities. So fast a quench leaves more disorder than a real glass has, and the composition may really crystallise or unmix. VASP then calculated the cells in r²SCAN+rVV10 at one k-point, without spin. A cell counts as relaxed if no force is over 0.15 eV/Å. A learned potential proposes how the ions follow a strain or a field, and directions in which it slides are pinned. That can leave one cell's modulus a fifth too high. The moduli are Voigt's averages, an upper bound. Neighbours are counted within 0.4 Å of the sum of their covalent radii but not across four-membered rings, and their means are over the atoms. The mean bond length averages each kind of bond's median. The formation energy is from the elements' crystals and molecules, whose runs had their own cutoff and k-meshes, with no correction. The electrons' responses are plain r²SCAN's. The spectrum is of independent electrons on a finer mesh, with the empty bands raised by HSE06's shift. Tauc's line is fitted where α is 100,000 to 400,000 per cm. The index is at 1550 nm, from that spectrum alone. The index leaves out the defects' absorption, below the Tauc gap or under 0.25 eV in r²SCAN. A nearly gapless cell's index can be a fifth from the others'.", "check_against_measurements": {"summary": "Against measurements on chalcogenide films and glasses, this method's mean error, and its root-mean-square error in a change, were: density 3% low and 4% (32 cases, and 1 with no value); Young's modulus 14% low and 20% (32 cases); index 7% high and 11% (18 cases); dielectric constant κ 4% high and 24% (8 cases, and 2 with no value); Tauc gap 22% low and 29% (27 cases). Over amorphous materials of all sorts, they were 1% high and 2% for 50 bond lengths, and 1% high and 13% for 53 coordination numbers. Between like materials the Tauc gap did no better than predicting no change. There were too few cases to judge dielectric constant κ. No formation energy or thermal conductivity was compared.", "properties": {"density": {"bar": "met", "least_change_taken_as_resolved": "10%"}, "Young's modulus": {"bar": "missed, with an error in a change of 20%, against a bar of 13% and 44% for predicting no change", "least_change_taken_as_resolved": "22%"}, "refractive index": {"bar": "missed, with an error in a change of 11%, against a bar of 3.5% and 22% for predicting no change", "least_change_taken_as_resolved": "13%"}, "mean bond length": {"bar": "missed, with an error in a change of 2.7% among films, against a bar of 2% and 22% for predicting no change", "least_change_taken_as_resolved": "4%"}, "mean coordination number": {"bar": "missed, with an error in a change of 13% (15% among films), against a bar of 10% and 69% for predicting no change", "least_change_taken_as_resolved": "17%"}}, "failed": {"Tauc gap, between like materials": "an error in a change of 29%, against a bar of 9% and 24% for predicting no change"}}, "atoms_in_the_cell": {"As": 14, "Ge": 20, "Te": 68}, "density_g_per_cm3": 5.403, "youngs_modulus_gpa": 21.893, "mean_coordination": 2.549, "mean_bond_length_angstrom": 2.644, "formation_energy_ev_per_atom": 0.074, "static_dielectric_constant": 25.029, "refractive_index": 4.375, "tauc_gap_ev": 0.659, "bulk_modulus_gpa": 17.616, "shear_modulus_gpa": 8.467, "electronic_dielectric_constant": 15.422, "hse06_gap_between_levels_at_gamma_ev": 0.76, "failures": [], "structure_from_the_learned_potential": {"cubic_cell_side_angstrom": 14.958, "positions_angstrom": {"As": [[2.012, 1.22, 9.798], [0.578, 5.945, 8.702], [10.34, 6.097, 7.661], [10.503, 14.601, 14.384], [3.416, 4.817, 4.935], [2.663, 0.878, 1.418], [3.071, 4.246, 10.755], [14.716, 1.305, 2.801], [6.75, 5.385, 5.278], [12.863, 10.901, 13.517], [9.4, 7.015, 2.313], [6.052, 0.577, 14.782], [8.671, 3.666, 12.873], [12.468, 12.541, 2.683]], "Ge": [[3.922, 7.483, 7.335], [4.629, 12.466, 2.201], [12.2, 1.429, 10.694], [7.481, 5.604, 2.934], [5.39, 12.608, 9.616], [2.311, 7.652, 9.115], [12.951, 14.948, 14.534], [3.609, 13.555, 8.112], [9.664, 5.646, 11.741], [3.179, 10.668, 14.265], [12.323, 13.137, 6.962], [14.623, 3.914, 11.45], [13.078, 0.897, 4.567], [0.569, 9.023, 6.529], [4.514, 13.605, 4.4], [6.307, 14.335, 11.088], [0.276, 3.611, 3.427], [4.128, 14.129, 0.498], [5.249, 3.286, 11.49], [10.812, 12.194, 14.02]], "Te": [[12.559, 11.084, 8.604], [10.567, 13.015, 10.31], [1.385, 13.621, 9.47], [12.453, 3.298, 12.744], [14.081, 14.911, 12.132], [3.23, 12.028, 6.024], [14.486, 14.204, 5.988], [4.456, 2.598, 0.682], [5.172, 6.414, 1.981], [3.622, 6.81, 11.234], [7.566, 12.394, 8.21], [2.984, 0.726, 4.063], [1.913, 6.956, 14.207], [2.805, 13.12, 13.486], [4.375, 0.862, 12.027], [12.397, 2.885, 6.144], [6.308, 9.522, 4.871], [6.305, 4.685, 13.459], [7.922, 3.199, 1.985], [11.303, 7.024, 13.358], [7.486, 0.583, 9.061], [7.654, 7.013, 10.876], [9.823, 0.361, 11.949], [7.037, 13.525, 5.432], [14.606, 2.495, 9.184], [11.001, 4.586, 9.721], [3.622, 1.2, 7.676], [14.49, 10.769, 4.906], [5.376, 9.598, 13.257], [5.877, 9.174, 7.593], [8.976, 8.811, 4.237], [7.144, 12.021, 1.816], [6.143, 8.913, 1.207], [9.951, 3.925, 0.263], [11.099, 0.024, 8.276], [2.986, 10.484, 1.929], [8.961, 11.144, 12.485], [11.628, 9.298, 11.698], [9.254, 8.145, 8.892], [11.011, 14.713, 3.369], [5.475, 3.083, 4.599], [2.303, 4.469, 2.078], [10.588, 12.132, 5.235], [0.838, 7.267, 1.842], [14.338, 12.1, 11.708], [1.307, 10.035, 8.833], [13.449, 2.276, 0.735], [2.602, 8.042, 5.17], [4.338, 4.947, 7.549], [7.058, 13.104, 13.297], [8.168, 1.039, 5.733], [14.38, 6.44, 10.978], [7.343, 14.846, 2.072], [13.359, 5.295, 2.695], [8.579, 8.059, 0.041], [8.649, 4.242, 6.629], [13.841, 7.12, 7.084], [14.226, 12.993, 0.698], [1.173, 9.404, 13.201], [7.148, 3.335, 9.758], [11.161, 4.169, 4.058], [4.562, 10.313, 10.557], [1.205, 3.72, 5.845], [12.828, 8.816, 3.846], [10.57, 11.165, 1.452], [11.056, 9.691, 6.679], [13.675, 9.051, 1.23], [1.762, 3.388, 12.915]]}}, "structure_relaxed_by_dft": {"cubic_cell_side_angstrom": 15.089, "positions_angstrom": {"As": [[2.037, 1.314, 9.885], [0.722, 5.948, 8.707], [10.368, 6.315, 7.688], [10.563, 14.762, 14.469], [3.381, 4.824, 5.027], [2.627, 0.862, 1.577], [3.08, 4.29, 10.955], [14.826, 1.294, 2.716], [6.773, 5.479, 5.322], [13.003, 11.139, 13.824], [9.479, 6.993, 2.341], [5.979, 0.455, 14.982], [8.682, 3.816, 12.952], [12.555, 12.596, 2.718]], "Ge": [[4.03, 7.547, 7.371], [4.667, 12.498, 2.296], [12.348, 1.412, 10.764], [7.557, 5.568, 2.977], [5.432, 12.861, 9.691], [2.4, 7.718, 9.171], [13.025, 0.007, 14.613], [3.62, 13.723, 8.236], [9.79, 5.775, 11.809], [3.12, 10.716, 14.426], [12.405, 13.254, 6.941], [14.694, 3.975, 11.485], [13.182, 0.884, 4.533], [0.701, 9.04, 6.504], [4.569, 13.671, 4.509], [6.317, 14.581, 11.179], [0.287, 3.62, 3.324], [4.06, 14.188, 0.625], [5.223, 3.364, 11.8], [10.865, 12.328, 14.165]], "Te": [[12.628, 11.219, 8.615], [10.553, 13.171, 10.321], [1.369, 13.866, 9.544], [12.508, 3.326, 12.747], [14.229, 14.98, 12.232], [3.466, 12.043, 6.219], [14.585, 14.221, 5.89], [4.459, 2.544, 0.84], [5.221, 6.44, 2.067], [3.658, 6.835, 11.336], [7.59, 12.762, 8.145], [3.048, 0.671, 4.218], [1.772, 6.948, 14.549], [2.664, 13.191, 13.761], [4.367, 0.89, 12.222], [12.407, 2.767, 6.159], [6.548, 9.731, 5.03], [6.356, 4.856, 13.663], [8.061, 3.22, 1.936], [11.545, 7.053, 13.415], [7.515, 0.789, 9.192], [7.856, 7.28, 11.004], [9.967, 0.396, 11.991], [7.214, 13.862, 5.353], [14.764, 2.56, 9.226], [11.053, 4.765, 9.698], [3.715, 1.229, 7.816], [14.648, 10.75, 4.906], [5.345, 9.811, 13.287], [6.281, 8.818, 7.586], [9.068, 8.782, 4.261], [7.163, 11.966, 1.834], [6.159, 8.885, 1.126], [10.016, 4.067, 0.181], [11.16, 0.009, 8.271], [3.041, 10.475, 1.965], [9.076, 11.261, 12.584], [11.832, 9.402, 11.955], [9.558, 8.418, 9.085], [11.07, 14.746, 3.43], [5.535, 3.197, 4.648], [2.282, 4.534, 1.952], [10.681, 12.149, 5.263], [0.737, 7.401, 2.019], [14.297, 12.181, 11.777], [1.302, 10.08, 8.849], [13.649, 2.294, 0.593], [2.825, 8.233, 5.182], [4.278, 4.969, 7.576], [7.229, 13.357, 13.339], [8.322, 1.212, 5.676], [14.541, 6.508, 10.923], [7.407, 14.757, 2.052], [13.382, 5.282, 2.813], [8.62, 8.04, 0.076], [8.577, 4.473, 6.94], [14.181, 7.054, 6.966], [14.266, 13.138, 0.706], [1.12, 9.37, 13.417], [7.069, 3.469, 10.006], [11.218, 3.766, 3.869], [4.507, 10.64, 10.686], [1.234, 3.521, 5.759], [12.918, 8.826, 3.916], [10.656, 11.252, 1.48], [11.329, 9.672, 6.674], [13.766, 9.139, 1.252], [1.648, 3.408, 13.019]]}}, "run_times": ["melt and quench on a learned NEP in LAMMPS, and an anneal on PET-MAD-S 1.6, 6 runs (98 to 102 atoms): 897 to 1,149 s each on 4 vCPUs (AMD EPYC).", "r²SCAN+rVV10 relaxation in VASP, 6 runs (98 to 102 atoms): 806 to 1,910 s each on 16 vCPUs (AMD EPYC, Intel Xeon).", "r²SCAN response to a field in VASP, 4 runs (98 to 102 atoms): 1,961 to 3,389 s each on 16 vCPUs (AMD EPYC, Intel Xeon).", "r²SCAN+rVV10 force constants in VASP, 4 runs (98 to 102 atoms): 547 to 1,022 s each on 16 vCPUs (AMD EPYC, Intel Xeon).", "r²SCAN+rVV10 elastic constants in VASP, 6 runs (98 to 102 atoms): 855 to 1,613 s each on 16 vCPUs (AMD EPYC, Intel Xeon).", "HSE06 levels in VASP, 4 runs (98 to 102 atoms): 203 to 274 s each on 16 vCPUs (AMD EPYC, Intel Xeon).", "r²SCAN optical spectrum in VASP, 4 runs (98 to 102 atoms): 563 to 1,062 s each on 16 vCPUs (AMD EPYC, Intel Xeon)."]}